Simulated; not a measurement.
{"formula": "MgMnF6", "space_group": "R-3", "property": "phonon spectrum", "method": {"name": "harmonic phonons by finite displacements in r²SCAN+U", "program": "The DFT code for the forces and phonopy 4.13 for the interpolation, with our own scripts for the force constants and sums", "known_error": "In our tests of r²SCAN on magnetic insulators, mostly with a U, the highest optical frequency at Γ, without any longitudinal shift, was typically 1% from the measured one and at worst 35% (17 crystals), and the entropy, which lacks the spins' part, up to 22% too low (4)."}, "notes": ["The force constants are from frozen waves at 8 distinct wavevectors, on a superlattice that is at least 14 Å across.", "The LO–TO splitting is from Born charges and ε∞ found by perturbation theory with PBEsol+U, on the crystal as relaxed in PBEsol+U, with a U of 3.9 eV on Mn, so the longitudinal modes and the highest frequency are less sure than the rest.", "The optical frequencies at Γ are without the shift of the longitudinal modes.", "The sums over the modes are given whether or not the crystal survives to each temperature, and leave out anharmonicity, thermal expansion and the spins' part.", "An instability between the calculated wavevectors could be missed, as could a weak one to a uniform strain.", "The Debye temperature is that of a Debye spectrum with the same mean frequency, and can lie far from the usual one, which rests on the sound waves.", "The dispersion's lines are in the reciprocal axes of the conventional cell, and run from Γ up to the wave that doubles the primitive cell. A point with * is interpolated, which is least sure for the lowest branches, and can make a real mode imaginary. At ζ = 0 the longitudinal modes have their shift for that direction.", "Wavevectors q are in the reciprocal axes of the conventional cell.", "The remaining notes are on the crystal's structure and ground state.", "In our tests on five chlorides and bromides, the gap in r²SCAN with a U was up to 1.5 eV too narrow. We have tested no fluoride, whose gap may be several eV too narrow.", "r²SCAN+U can choose the wrong magnetic order, or give one to a crystal that really has none."], "caution": "The crystal's structure or ground state is in some doubt; see the notes after the results.", "values": {"has_imaginary_modes": false, "highest_frequency_cm-1": 730, "optical_frequencies_at_gamma_cm-1": [127, 127, 192, 214, 214, 233, 288, 288, 297, 311, 324, 324, 405, 410, 410, 529, 529, 612, 612, 618, 649], "highest_longitudinal_frequency_at_gamma_cm-1": 730, "frequencies_at_zone_boundary_cm-1": {"q = (0, 1/2, 1)": [87, 89, 132, 139, 145, 179, 207, 220, 234, 268, 275, 281, 300, 306, 327, 407, 419, 428, 529, 590, 625, 629, 638, 657], "q = (1/2, 0, 1/2)": [105, 124, 127, 127, 132, 166, 222, 249, 252, 273, 273, 293, 329, 350, 354, 362, 371, 404, 550, 554, 597, 605, 662, 715], "q = (0, 0, 3/2)": [118, 118, 123, 123, 157, 168, 242, 242, 262, 262, 267, 279, 349, 351, 351, 360, 360, 401, 552, 552, 598, 598, 664, 730]}, "dispersion_cm-1": {"(ζ, 0, 0)": {"ζ = 0": [0, 0, 0, 127, 127, 192, 214, 217, 233, 288, 297, 311, 321, 324, 324, 405, 410, 437, 529, 529, 612, 618, 649, 723], "ζ = 3/8*": [85, 97, 120, 130, 134, 171, 225, 226, 255, 267, 283, 300, 316, 330, 348, 374, 393, 412, 540, 550, 609, 614, 656, 710], "ζ = 3/4": [83, 112, 124, 132, 147, 170, 219, 241, 255, 261, 281, 290, 310, 345, 350, 366, 385, 417, 542, 553, 601, 630, 655, 706], "ζ = 9/8*": [83, 97, 126, 134, 136, 174, 225, 232, 256, 269, 281, 290, 325, 329, 349, 369, 396, 412, 540, 551, 606, 611, 658, 721], "ζ = 3/2": [87, 89, 132, 139, 145, 179, 207, 220, 234, 268, 275, 281, 300, 306, 327, 407, 419, 428, 529, 590, 625, 629, 638, 657]}, "(ζ, ζ, 0)": {"ζ = 0": [0, 0, 0, 127, 127, 192, 214, 217, 233, 288, 297, 311, 321, 324, 324, 405, 410, 437, 529, 529, 612, 618, 649, 723], "ζ = 1/6*": [62, 89, 97, 128, 132, 179, 221, 225, 243, 274, 301, 303, 308, 325, 353, 377, 395, 418, 538, 542, 607, 621, 655, 715], "ζ = 1/4": [85, 115, 125, 130, 139, 165, 221, 229, 245, 272, 292, 300, 300, 333, 360, 361, 389, 418, 546, 551, 600, 630, 656, 701], "ζ = 1/3*": [107, 115, 124, 139, 144, 157, 216, 228, 244, 266, 287, 292, 303, 321, 338, 380, 403, 422, 546, 558, 606, 640, 651, 681], "ζ = 1/2": [87, 89, 132, 139, 145, 179, 207, 220, 234, 268, 275, 281, 300, 306, 327, 407, 419, 428, 529, 590, 625, 629, 638, 657]}, "(0, 0, ζ)": {"ζ = 0": [0, 0, 0, 127, 127, 192, 214, 214, 246, 288, 288, 311, 324, 324, 326, 410, 410, 437, 529, 529, 612, 612, 649, 730], "ζ = 3/8*": [34, 34, 52, 129, 129, 188, 216, 216, 250, 288, 288, 308, 324, 324, 329, 405, 405, 433, 531, 531, 612, 612, 652, 730], "ζ = 3/4*": [69, 69, 100, 131, 131, 180, 222, 222, 257, 284, 284, 300, 328, 328, 336, 392, 392, 421, 537, 537, 608, 608, 657, 730], "ζ = 9/8*": [100, 100, 130, 130, 138, 174, 232, 232, 262, 273, 273, 288, 339, 339, 345, 375, 375, 408, 547, 547, 601, 601, 662, 730], "ζ = 3/2": [118, 118, 123, 123, 157, 168, 242, 242, 262, 262, 267, 279, 349, 351, 351, 360, 360, 401, 552, 552, 598, 598, 664, 730]}}, "density_of_states": {"bin_width_cm-1": 40, "percent_of_modes": [0, 2, 7, 12, 4, 9, 9, 12, 8, 6, 7, 0, 0, 7, 1, 8, 5, 3, 0]}, "mean_frequency_cm-1": 339, "mean_frequency_by_element_cm-1": {"Mg": 326, "Mn": 394, "F": 333}, "debye_temperature_of_the_mean_frequency_K": 651, "widest_gap_cm-1": 92, "branch_groups": [{"branches": 6, "range_cm-1": [0, 192], "kinetic_energy_percent": {"F": 79, "Mn": 16}}, {"branches": 12, "range_cm-1": [207, 437], "kinetic_energy_percent": {"F": 72, "Mg": 21}}, {"branches": 2, "range_cm-1": [529, 590], "kinetic_energy_percent": {"F": 96}}, {"branches": 4, "range_cm-1": [597, 730], "kinetic_energy_percent": {"F": 69, "Mn": 30}}], "zero_point_energy_meV_per_atom": 63.1, "vibrational_free_energy_meV_per_atom": {"50 K": 63, "100 K": 62, "200 K": 52, "298 K": 36, "600 K": -53, "1000 K": -225}, "vibrational_entropy_J_per_K_mol_atoms": {"50 K": 1.1, "100 K": 4.6, "200 K": 12.9, "298 K": 19.9, "600 K": 35.1, "1000 K": 47.3}, "isochoric_heat_capacity_J_per_K_mol_atoms": {"50 K": 2.7, "100 K": 8.1, "200 K": 15.7, "298 K": 19.5, "600 K": 23.3, "1000 K": 24.3}, "isochoric_specific_heat_at_298_K_J_per_g_K": 0.809, "mean_on_site_force_constant_N_per_m": {"Mg": 170, "Mn": 669, "F": 161}, "rms_displacement_along_one_axis_at_298_K_Å": {"Mg": 0.086, "Mn": 0.075, "F": 0.107}, "rms_displacement_along_one_axis_at_0_K_Å": {"Mg": 0.051, "Mn": 0.037, "F": 0.062}, "rms_displacement_by_axis_at_298_K_Å": {"Mg": {"c": 0.083, "perpendicular to c": 0.088}, "Mn": {"c": 0.071, "perpendicular to c": 0.076}, "F": {"c": 0.108, "perpendicular to c": 0.106}}}, "structure": {"cell": {"a": 4.965, "c": 13.161}, "sites": [["Mg", "3a", 0, 0, 0], ["Mn", "3b", 0, 0, 0.5], ["F", "18f", 0.0182, 0.3919, 0.2462]], "relaxed_in": "r²SCAN+U (U = 1.7 eV on Mn)", "starting_structure": "a calculated one from the Materials Project"}, "ground_state": {"method": "r²SCAN+U", "program": "dft", "energy_above_hull_meV_per_atom": 0, "magnetic_order": "ferromagnetic", "kind_of_order_is_decided_in_this_method": false}, "notes_on_the_results": {"notes": ["The zone's boundary is listed only where a wave doubles the cell. The softest mode there has 55% of its kinetic energy on F, 32% on Mn and 13% on Mg, and moves the atoms mostly perpendicular to c.", "The forces are those of its calculated ferromagnetic order at 0 K.", "The remaining notes are on the crystal's structure and ground state.", "The magnetic order is undecided, since the lowest states are too close to rank with confidence.", "The gap depends on the order: in r²SCAN+U and on the same k-points, another state, with opposed spins and no net moment, has a gap that is 0.13 eV wider."]}, "run_times": {"this_property": ["r²SCAN+U single point, 11 runs (8 atoms, 128 k-points, spin-polarised): 13 to 28 s each on 4 vCPUs (AMD EPYC), summing to 4.0 min.", "r²SCAN+U single point, 80 runs (spin-polarised): from 11 s (16 atoms, 64 k-points) to 31 s (32 atoms, 32 k-points) on 16 vCPUs, summing to 27 min.", "PBEsol+U single point, 2 runs (8 atoms, spin-polarised): 6 s (100 k-points) and 15 s (432 k-points) on 4 vCPUs (AMD EPYC).", "PBEsol+U relaxation (8 atoms, 100 k-points, spin-polarised, 6 steps): 8 s on 4 vCPUs (AMD EPYC).", "PBEsol+U single point with band energies, 2 runs (8 atoms, 432 k-points, spin-polarised): 10 s (bands at 7 k-points) and 21 s (bands at 91 k-points) on 4 vCPUs (AMD EPYC).", "PBEsol+U DFPT permittivity and Born charges with their ground state (8 atoms, 162 k-points, spin-polarised): 55 s on 16 vCPUs (AMD EPYC).", "phonopy, phonon spectrum and thermal properties from given force constants (8 atoms): 6 s on 4 vCPUs (AMD EPYC).", "phonopy, phonon density of states from given force constants (8 atoms): 4 s on 4 vCPUs (AMD EPYC).", "phonopy, phonon dispersion from given force constants (8 atoms): 1 s on 4 vCPUs (AMD EPYC).", "Together these used 7.7 vCPU-hours."]}}